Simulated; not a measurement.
{"formula": "CrSnSe4", "space_group": "C2/m", "property": "electric field gradients and quadrupole couplings", "method": {"name": "r²SCAN+rVV10", "program": "dft", "known_error": "In our tests on 74 crystals, none a known magnet or with a U, 83 quadrupole couplings lay typically 10% from the measured ones, but small ones can be far off, and in four salts with nearly degenerate d orbitals Fe's Mössbauer splittings were mostly 1.6 to 3 times too large."}, "notes": ["The gradients are for atoms at rest. Vzz is the tensor's principal value of largest size. A coupling is the size of eQVzz/h, for the isotope's tabulated quadrupole moment Q (Stone, IAEA, INDC(NDS)-0833, 2021). A site's number counts its element's sites in the structure's order.", "Spin–orbit coupling is left out, which can move the gradients at and beside Sn. In our tests it moved some heavy elements' by next to nothing, and Bi's in Bi₂Se₃ by over half.", "The gradients are those of the magnetic state, whose order, uneven filling of the orbitals or slight distortion can give a site a gradient or an asymmetry that the structure's symmetry forbids. Where it makes a site's atoms differ, the largest is given. An NQR line leaves out the hyperfine field of that order, which would split it.", "The remaining notes are on the crystal's structure and ground state.", "Without a U, r²SCAN+rVV10 can turn an insulating sulfide or selenide with moments into a metal, as r²SCAN did GaV₄S₈ in our tests, though most such metals had no gap in HSE06 either.", "r²SCAN+rVV10 can give a metal moments that are too large, or that the real one lacks, and can choose the wrong order."], "caution": "Some of these results are doubtful; see the notes after them.", "values": {"sites": {"Cr": {"Vzz_1e21_V_per_m2": -1.37, "asymmetry": 0.3, "Vzz_axis": "along c", "isotope": "53Cr", "quadrupole_coupling_size_MHz": 4.96, "highest_NQR_line_MHz": 2.52}, "Sn": {"Vzz_1e21_V_per_m2": -1.66, "asymmetry": 0.92}, "Se1": {"Vzz_1e21_V_per_m2": -12.6, "asymmetry": 0.63}, "Se2": {"Vzz_1e21_V_per_m2": 8.95, "asymmetry": 0.4}}}, "structure": {"cell": {"a": 11.933, "b": 3.651, "c": 6.566, "beta": 101.39}, "sites": [["Cr", "2a", 0, 0, 0], ["Sn", "2d", 0, 0.5, 0.5], ["Se", "4i", 0.13, 0, 0.3519], ["Se", "4i", 0.3775, 0, 0.1107]], "relaxed_in": "r²SCAN+rVV10", "starting_structure": "a calculated one from the Alexandria database"}, "ground_state": {"method": "r²SCAN+rVV10", "program": "dft", "energy_above_hull_meV_per_atom": 64, "magnetic_order": "antiferromagnetic"}, "notes_on_the_results": {"notes": ["By Löwdin's projections, Cr's d orbitals hold 4.76 electrons, and dxy + dx²−y² − (dxz + dyz)/2 − dz² is −0.02, with z along the axis of Vzz. These counts move charge from anions to cations, so they compare only between sites with like neighbours, and to about 0.03 electron. A positive imbalance makes Vzz more positive, but uneven p orbitals, which aren't counted, often outweigh it.", "At Sn, Se1 and Se2, a coarser mesh of k-points may change the gradient by up to a quarter, or by 0.04 × 10²¹ V/m² where it is small.", "Where the asymmetry is near 1, Vzz's sign and axis say little."]}, "run_times": {"this_property": ["r²SCAN+rVV10 single point with electric field gradients, 2 runs (12 atoms, spin-polarised): 61 s (405 k-points) and 1.9 min (768 k-points) on 16 vCPUs (AMD EPYC).", "r²SCAN+rVV10 single point (12 atoms, 405 k-points, spin-polarised): 91 s on 16 vCPUs (AMD EPYC).", "Together these used 70 vCPU-minutes."]}}